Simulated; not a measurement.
{"material": "amorphous Sn₅₆Zn₃₈Zr₆ oxide", "nominal_atomic_percent": {"O": 61.83, "Sn": 21.37, "Zn": 14.5, "Zr": 2.29}, "how_its_cells_were_made": "The learned potential PET-MAD-S 1.6 cooled 6 melts of about 101 atoms (starting temperature 3200 to 3500 K) at 70 to 78 K/ps, with its pressure corrected to DFT's, to 45% of their starting temperature, and then to 300 K in a few ps. VASP, in r²SCAN+rVV10 without spin, then relaxed each glass's atoms and volume at 0 K. Springs kept the hot anions from pairing. So fast a quench leaves more disorder than a real glass has, and the composition may really crystallise or unmix.", "cell": "Number 3 of 6. One cell's values scatter about the glass's.", "atoms_in_the_cell": {"O": 63, "Sn": 22, "Zn": 15, "Zr": 2}, "structure": {"method": "A learned potential's quench, last relaxed in r²SCAN+rVV10 by our DFT code.", "cubic_cell_side_angstrom": 10.77, "positions_angstrom": {"O": [[5.82, 10.11, 3.39], [3.12, 9.3, 4.35], [1.5, 9.73, 8.01], [1.13, 10.65, 5.33], [9.9, 9.71, 9.33], [7.08, 9.2, 5.83], [0.1, 10.7, 0.81], [1.36, 7.2, 4.01], [7.52, 5.48, 9.51], [0.98, 2.74, 0.24], [0.34, 7.36, 9.09], [9.44, 0.48, 6.77], [1.72, 1.94, 7.5], [1.41, 4.91, 7.55], [10.47, 5.54, 1.97], [6.54, 7.47, 2.08], [2.97, 2.9, 9.21], [2.19, 5.26, 10.24], [9.82, 8.6, 5.88], [6.11, 8.52, 10.25], [6.72, 2.15, 2.16], [4.02, 5.74, 8.24], [1.63, 2.58, 4.98], [8.64, 7.47, 10.76], [5.35, 0.3, 0.46], [8.37, 6.86, 4.28], [10.34, 1.66, 9.22], [10.37, 8.76, 3.02], [4.64, 8.44, 6.63], [2.92, 8.13, 9.7], [4.05, 2.22, 3.79], [3.77, 0.33, 6.08], [4.52, 10.56, 8.42], [8.12, 7.89, 8.22], [4.15, 2.88, 0.93], [8.8, 0.28, 3.5], [7.81, 4.21, 4.5], [10.12, 4.65, 9.91], [10.23, 3.14, 7.29], [1.57, 8.28, 1.13], [5.69, 3.32, 9.54], [4.18, 8.89, 1.27], [7.34, 10.76, 8.54], [6.18, 5.27, 6.55], [4.89, 5.9, 0.19], [7.47, 5.12, 1.63], [10.63, 5.11, 4.74], [2.18, 0.35, 2.6], [9.78, 2.52, 4.8], [9.6, 2.83, 2.06], [1.93, 3.33, 2.46], [3.22, 5.06, 5.21], [3.02, 5.73, 2.2], [6.82, 1.72, 4.85], [8.03, 2.09, 10.28], [7.64, 3.08, 7.15], [9.06, 5.87, 7.04], [2.37, 7.32, 6.69], [5.49, 6.94, 4.59], [4.52, 2.96, 6.76], [2.55, 0.11, 10.5], [5.48, 4.35, 3.76], [7.88, 10.03, 0.89]], "Sn": [[2.72, 0.9, 4.47], [9.35, 6.35, 9.14], [9.24, 4.2, 5.96], [8.02, 9.26, 9.77], [2.13, 6.55, 8.62], [6.17, 2.1, 0.27], [1.65, 8.97, 2.98], [6.78, 6.53, 0.27], [8.57, 1.6, 8.33], [6.11, 9.41, 1.6], [8.28, 2.18, 3.45], [6.05, 3.39, 5.6], [2.73, 9.38, 6.48], [6.78, 5.87, 3.41], [4.19, 9.68, 10.14], [3.55, 4.2, 3.3], [0.28, 1.55, 6.18], [8.19, 7.55, 6.25], [2.44, 1.69, 1.04], [4.47, 6.38, 6.32], [10.26, 6.8, 3.48], [4.02, 4.35, 10.02]], "Zn": [[8.74, 10.19, 5.16], [3.39, 7.14, 0.92], [5.98, 9.93, 7.31], [3.68, 1.48, 7.91], [1.44, 5.97, 5.59], [9.47, 10.09, 1.98], [6.64, 4.42, 8.26], [9.2, 4.43, 0.91], [5.57, 1.18, 3.4], [0.29, 3.44, 3.47], [9.98, 1.65, 0.39], [2.66, 3.58, 6.55], [10.43, 9.46, 7.47], [5.28, 8.86, 4.69], [1.4, 5.01, 1.25]], "Zr": [[0.87, 3.3, 8.99], [0.97, 9.43, 10.21]]}}, "density": {"method": "The volume that VASP's r²SCAN+rVV10 gave after the learned potential's quench.", "known_error": "It was 4% from the measured density (root mean square) in 45 oxide glasses and dense films.", "g_per_cm3": 6.36}, "thermal_conductivity": {"method": "Calculated by the harmonic theory of Allen and Feldman, in r²SCAN+rVV10 without spin, by our plane-wave PAW DFT code. That relaxed the cell's atoms again at its volume, to 0.003 eV/Å, and found its force constants by perturbation theory, at 500 eV and Γ. They were interpolated to 4×4×4 wavevectors, with the long-ranged forces of the Born charges. A mode's diffusivity sums its couplings to the others by the heat flux, and we gave that sum's delta function a Gaussian's standard deviation of 1 meV, which is four spacings of the lower half of the modes. The modes have Bose–Einstein statistics, and the structure is frozen at every temperature. Anharmonicity, the long free paths of sound waves, any electrons' heat and a film's interfaces are left out.", "known_error": "It usually reads low, and it failed its check on films. For about 55 bulk oxide glasses at room temperature, it gave a median 0.8 of the measured value, and 0.65 to 1.1 for eight in ten. About a quarter of those were measured as diffusivities, which we multiplied by our own heat capacities. For 19 oxide and nitride films the median was 0.8 too, but that range was 0.5 to 1.6, and it predicted the changes between one laboratory's films no better than assuming none. In–Zn and In–Ga–Zn oxides read 0.45 to 0.75, and no oxide of Hf or Zr could be checked. Other temperatures are nearly unchecked, and the cold values can be much lower still, as Si₃N₄'s was at 100 K.", "at_300_k_w_per_m_k": 0.863, "along_x_y_and_z_at_300_k_w_per_m_k": [0.891, 0.805, 0.893], "by_temperature_w_per_m_k": {"100 K": 0.471, "150 K": 0.627, "200 K": 0.735, "250 K": 0.81, "300 K": 0.863, "400 K": 0.927, "500 K": 0.962, "600 K": 0.983}}, "dielectric_response": {"method": "Perturbation theory in r²SCAN+rVV10 by our DFT code, on a shifted 2×2×2 mesh, with the ions' part from the harmonic modes at Γ. One soft mode can dominate that part in a cell.", "known_error": "These weren't themselves checked against measurements. In 356 oxide cells both constants were a median 2% above those of a method in VASP, whose static constant erred by about 25% against measured oxides. That one was 1.6 to 1.8 times too high for five of nine films with much La or Zr, and only 0.4 to 0.6 of the four highest measured constants, those of Nb₂O₅, SrTa₂O₆, LaLuO₃ and a bismuth borate.", "electronic_dielectric_constant": 4.39, "static_dielectric_constant": 18.2, "mean_born_charges_e": {"O": -2.11, "Sn": 4.06, "Zn": 2.23, "Zr": 5.05}}, "run_times": ["r²SCAN+rVV10 relaxation, perturbation theory with a field and Allen–Feldman sums in our DFT code (102 atoms): 641 s on 16 vCPUs (AMD EPYC)."]}